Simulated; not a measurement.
{"material": "Ruddlesden–Popper Ca₄Hf₃O₁₀, as a (001) film at −2% biaxial strain", "wanted": "its permittivity, soft modes and gap, as a capacitor's dielectric", "series": ["Ruddlesden–Popper Caₙ₊₁HfₙO₃ₙ₊₁, as a (001) film at −2% biaxial strain: n changes", "Ruddlesden–Popper A₄Hf₃O₁₀, as a (001) film at −2% biaxial strain: A changes", "Ruddlesden–Popper Ca₄M₃O₁₀, as a (001) film at −2% biaxial strain: M changes", "Ruddlesden–Popper Ca₄Hf₃O₁₀, as a (001) film under biaxial strain: the strain changes"], "method": "Plane-wave PAW DFT in VASP 6.6.1 (a patched build, r10), at 0 K and without spin, in a neutral periodic cell, Ca₈Hf₆O₂₀. It has a cutoff of 600 eV, mostly the GW potentials, a correction for Pulay stress, and 16 k-points, moved a quarter of a step off Γ. The learned potential PET-MAD searched for distortions from 33 shaken starts, and PBEsol relaxed its lowest minimum. Each functional relaxed the atoms and the lattice itself, and went on downhill wherever a vibration at Γ was unstable, alone or with a strain, whose stiffness was taken from the learned potential. So only distortions with this cell's period were tried. The film is a bulk cell with no surfaces, which can stretch and shear out of its plane. Its strain is counted from the stress-free cell's lattice in the same functional, made tetragonal at its own volume, and is positive in tension. Force constants are by central differences: along all 99 directions in PBEsol, and along the soft and polar ones (16 in r²SCAN+rVV10 and 16 in the LDA) in the others, with PBEsol's between the rest. Optical permittivities and Born charges are by perturbation theory, which VASP doesn't have for meta-GGAs. So each permittivity that is labelled r²SCAN+rVV10 has that functional's structure and forces, but PBEsol's optical part and Born charges on that structure. For fields of 1 MV/cm, the atoms are relaxed at fixed strain under the field's forces on their zero-field Born charges, with the symmetry that the field leaves. Gaps are on a finer mesh through Γ. A hybrid's is for the r²SCAN+rVV10 structure, as PBEsol's gap there plus the hybrid's change from it on a coarse mesh. The dielectric-dependent hybrid is PBE0 with its share of exact exchange set to 1 over PBEsol's mean optical permittivity there.", "definitions": "Permittivities are relative and at fixed strain, for one domain with classical ions at 0 K, and have no part from moving walls, hopping defects or carriers. a, b and c are the conventional axes of the ideal Ruddlesden–Popper structure, as this cell deforms them. Where it shears them, values along a, b and c are along the three perpendicular directions that lie nearest to them. A mean is a third of the trace. A numerical range is for every force constant being 0.1 eV/Å² stiffer or softer, and a permittivity is given as over a value where a direction that carries a dipole is too flat to resolve. The permittivity between two fields is the change in electric displacement over the change in field, each applied to the relaxed cell. An axis's soft mode is the lowest transverse vibration that gives at least a tenth of the ions' permittivity along it, or else the one that gives most. Where several give about a tenth, a slight change in the forces can change which that is. Even with no strain, a film's plane can split equal vibrations, and so their share. A negative frequency is an imaginary one. A polar distortion is one that allows a polarisation which the ions on their ideal sites wouldn't, and may be only a dopant's off-centring. Shifts are from the nearest ideal sites, less the anions' mean shift. Their polarisation has no part from the electrons, and includes that of the atoms that move around a dopant or vacancy, which isn't ferroelectricity. Space groups hold within 0.012 Å, and coordinations are Hoppe's effective ones. A cell's framework is the bonds of the cations on Hf's sites, up to 1.3 times each one's mean length. The cell counts as its phase while it keeps most of the ideal framework's bonds, gains few others, and keeps roughly its shape, so it may be tilted, distorted, or rebuilt around a dopant.", "known_errors": ["Against measurements, where the first method is judged by marks that were set beforehand. In these checks alone, a cell with any polar distortion counts as having a 1/ε of 0, since none of the measured crystals is ferroelectric.", "1/ε of zirconates, hafnates, scandates and like perovskites at room temperature, in r²SCAN+rVV10, PBEsol and the LDA: 22 values are off by a mean 10%, 13% and 11%, or with signs −2.5%, −8% and −2.3% (mark 20%). That passes.", "1/ε between undoped oxides or their axes, in r²SCAN+rVV10, PBEsol and the LDA: 20 changes are off by 23%, 24% and 26% of their mean size (mark 50%); the sign is right in 20, 20 and 20 of 20 (mark 80%). That passes. Scored again afterwards, with each polar cell's own permittivity: 20 changes are off by 24%, 26% and 26% of their mean size; the sign is right in 20, 19 and 20 of 20.", "Anatase's soft mode under strain, with no measurement on strained rutile, in r²SCAN+rVV10, PBEsol and the LDA: 3 changes are off by 113%, 121% and 62% of their mean size (mark 50%); the sign is right in 3, 3 and 3 of 3 (mark 100%). That misses.", "The permittivity in a field has no check against measurements for such oxides.", "Undoped oxides' soft modes at room temperature, in r²SCAN+rVV10, PBEsol and the LDA: 11 values are off by a mean 17%, 27% and 15%, or with signs −14%, −27% and −9% (mark 15%). That misses.", "Lattice constants from rutile to RuO₂, IrO₂ and SnO₂, in r²SCAN+rVV10, PBEsol and the LDA: 6 changes are off by 10%, 17% and 16% of their mean size (mark 20%); the sign is right in 6, 6 and 6 of 6 (mark 100%). That passes.", "Undoped oxides' lattice constants at room temperature, in r²SCAN+rVV10, PBEsol and the LDA: 12 values are off by a mean 0.2%, 0.3% and 1.2%, or with signs −0.2%, −0.3% and −1.2% (mark 0.5%). That passes.", "Undoped oxides' optical permittivity, which for the first method is PBEsol's on its structure, in r²SCAN+rVV10, PBEsol and the LDA: 7 values are off by a mean 15%, 16% and 15%, or with signs 15%, 16% and 15% (mark 10%). That misses.", "Undoped oxides' gaps, mostly optical ones, in HSE06, the dielectric-dependent hybrid, r²SCAN+rVV10, PBEsol and the LDA: 18 values are off by a mean 8%, 6%, 29%, 42% and 40%, or with signs −2.6%, 3.0%, −29%, −42% and −40% (mark 10%); 11 changes are off by 38%, 20%, 38%, 48% and 43% of their mean size (mark 50%); the sign is right in 10, 11, 10, 9 and 10 of 11 (mark 80%). That passes.", "A ferroelectric cell's permittivity is that of one frozen domain. So a dopant or strain that makes it more polar can lower it here, and yet raise it at room temperature, by bringing the Curie point nearer. No such permittivity has a check against measurements.", "A finer k-mesh moved a soft mode's force constant by up to 0.1 eV/Å² in rutile, anatase and SrTiO₃, which is about 3% of a permittivity of 100, and 30% of one of 1,000. Equivalent axes can differ by as much. Four cases were repeated whole on finer meshes, which moved their gaps by under 1%.", "In the first 63 repeats in Quantum ESPRESSO, with other potentials, PBEsol's 1/ε differed by a median 3%. Soft crystals differed more: KTaO₃'s permittivity was about 330 here and 2,500 there, and BaO's 109 and 75.", "The learned potential slightly favours polar forms. Of the first 135 cells that were searched again from another seed, two ended lower, by 1 and 4 meV per formula unit. "], "static_permittivity_normal_to_the_film": {"r²SCAN+rVV10": 26.4, "PBEsol": 31.2, "LDA": 32.7}, "static_permittivity_along_a_b_c": {"r²SCAN+rVV10": [21.4, 21.4, 26.4], "PBEsol": [23.4, 23.4, 31.2], "LDA": [22.8, 22.8, 32.6]}, "mean_static_permittivity": {"r²SCAN+rVV10": 23.1, "PBEsol": 26.0, "LDA": 26.1}, "principal_static_permittivities": {"r²SCAN+rVV10": [19.4, 22.2, 27.6], "PBEsol": [20.9, 24.6, 32.4], "LDA": [20.1, 24.1, 34.1]}, "optical_permittivity_along_a_b_c": {"PBEsol": [4.28, 4.28, 4.24], "LDA": [4.32, 4.32, 4.27]}, "normal to the film": {"static_permittivity's_numerical_range": {"r²SCAN+rVV10": [25.1, 28.1], "PBEsol": [29.0, 34.2], "LDA": [30.0, 36.6]}, "permittivity_between_fields_of_±1_MV_per_cm": {"r²SCAN+rVV10": 26.3, "PBEsol": 31.0, "LDA": 32.4}, "polarisation_gained_in_each_field_uC_per_cm2": {"r²SCAN+rVV10": [2.24, 2.24], "PBEsol": [2.65, 2.65], "LDA": [2.78, 2.78]}, "energy_stored_in_each_field_J_per_cm3": {"r²SCAN+rVV10": [1.11, 1.11], "PBEsol": [1.32, 1.32], "LDA": [1.38, 1.38]}}, "soft_mode_along_a_b_c_per_cm": {"r²SCAN+rVV10": [121, 121, 81], "PBEsol": [111, 111, 74], "LDA": [108, 108, 74]}, "its_share_of_the_ions'_permittivity": {"r²SCAN+rVV10": [0.1, 0.1, 0.17], "PBEsol": [0.1, 0.1, 0.28], "LDA": [0.12, 0.12, 0.36]}, "the_cell's_lowest_and_highest_optical_vibration_per_cm": {"PBEsol": [63, 817]}, "gap_eV": {"r²SCAN+rVV10": 5.08, "PBEsol": 4.47, "LDA": 4.44, "HSE06": 6.23, "dielectric-dependent hybrid": 6.82}, "dielectric-dependent_hybrid's_share_of_exact_exchange": 0.234, "space_group": {"r²SCAN+rVV10": "P2_1/c", "PBEsol": "P2_1/c", "LDA": "P2_1/c"}, "a_b_c_A": {"r²SCAN+rVV10": [3.916, 3.916, 28.258], "PBEsol": [3.915, 3.915, 28.204], "LDA": [3.88, 3.88, 27.925]}, "angles_deg": {"r²SCAN+rVV10": [89.6, 89.6, 90.0], "PBEsol": [89.6, 89.6, 90.0], "LDA": [89.5, 89.5, 90.0]}, "volume_per_formula_unit_A3": {"r²SCAN+rVV10": 216.66, "PBEsol": 216.17, "LDA": 210.18}, "mean_polar_shift_of_Hf_along_a_b_c_A": {"r²SCAN+rVV10": [0.0, 0.0, 0.0], "PBEsol": [0.0, 0.0, 0.0], "LDA": [0.0, 0.0, 0.0]}, "mean_angle_at_the_anions_that_join_octahedra_deg": {"r²SCAN+rVV10": 145.9, "PBEsol": 145.4, "LDA": 144.7}, "as_a_film": {"normal_along_a_b_c": [0.0, 0.0, 1.0], "mean_stress_in_the_plane_GPa": {"r²SCAN+rVV10": -6.6, "PBEsol": -6.4, "LDA": -6.8}, "energy_over_the_stress-free_cell_meV_per_formula_unit": {"r²SCAN+rVV10": 226.2, "PBEsol": 221.6, "LDA": 239.4}}, "what_explains_them_in_r²SCAN+rVV10": {"by_element": {"Ca": {"mean_bond_A": 2.372, "shortest_bond_A": 2.257, "coordination": 5.5, "largest_shift_A": 0.29, "mean_PBEsol_born_charge_along_a_b_c_e": [2.37, 2.37, 2.5]}, "Hf": {"mean_bond_A": 2.063, "shortest_bond_A": 2.037, "coordination": 6.0, "largest_shift_A": 0.13, "mean_PBEsol_born_charge_along_a_b_c_e": [5.62, 5.62, 5.19]}, "O": {"largest_shift_A": 0.67, "mean_PBEsol_born_charge_along_a_b_c_e": [-2.64, -2.64, -2.56]}}, "framework's_bonds": {"ideal": 36, "lost": 0, "new": 0}, "valence_edge": {"over_the_mean_potential_at_the_oxygen_cores_eV": 121.47, "elements'_shares": {"O": 0.93, "Hf": 0.05}}, "conduction_edge": {"over_the_mean_potential_at_the_oxygen_cores_eV": 126.55, "elements'_shares": {"Hf": 0.75, "Ca": 0.16, "O": 0.09}}}, "changes": {"from": "Ruddlesden–Popper Ca₄Hf₃O₁₀, as a (001) film at 0% biaxial strain", "1000 over the static permittivity normal to the film": {"r²SCAN+rVV10": -8.9, "PBEsol": -9.7, "LDA": -11.9, "methods_agree_on_the_sign": "yes"}, "1000 over the mean static permittivity": {"r²SCAN+rVV10": -1.6, "PBEsol": -2.2, "LDA": -4.5, "methods_agree_on_the_sign": "yes"}, "the permittivity between fields of ±1 MV/cm normal to the film": {"r²SCAN+rVV10": 4.8, "PBEsol": 7.1, "LDA": 8.8, "methods_agree_on_the_sign": "yes"}, "the gap, in eV": {"r²SCAN+rVV10": 0.0, "PBEsol": 0.0, "LDA": -0.01, "HSE06": 0.03, "dielectric-dependent hybrid": 0.02, "methods_agree_on_the_sign": "too close to tell"}}, "run_times": ["a search with the learned potential PET-MAD, 2 runs (34 atoms): 120 to 188 s each on 16 vCPUs (AMD EPYC, Intel Xeon).", "PBEsol relaxation in VASP, 4 runs (34 atoms): 266 to 514 s each on 32 vCPUs (AMD EPYC).", "PBEsol forces on displaced atoms in VASP, 10 runs (34 atoms): 978 to 2,632 s each on 32 vCPUs (AMD EPYC, Intel Xeon).", "r²SCAN+rVV10 relaxation in VASP, 2 runs (34 atoms): 1,105 to 1,200 s each on 32 vCPUs (AMD EPYC).", "PBEsol permittivity and Born charges by perturbation theory in VASP, 3 runs (34 atoms): 1,416 to 2,596 s each on 32 vCPUs (AMD EPYC, Intel Xeon).", "r²SCAN+rVV10 forces on displaced atoms in VASP, 10 runs (34 atoms): 517 to 1,849 s each on 32 vCPUs (AMD EPYC, Intel Xeon).", "r²SCAN+rVV10 relaxation under constant forces in VASP (34 atoms): 1,298 s on 32 vCPUs (AMD EPYC).", "r²SCAN+rVV10 levels on a fine mesh in VASP (34 atoms): 305 s on 32 vCPUs (AMD EPYC).", "PBEsol relaxation under constant forces in VASP (34 atoms): 324 s on 32 vCPUs (Intel Xeon).", "PBEsol levels on a fine mesh in VASP, 3 runs (34 atoms): 203 to 256 s each on 32 vCPUs (AMD EPYC).", "LDA relaxation in VASP, 2 runs (34 atoms): 341 to 558 s each on 32 vCPUs (AMD EPYC, Intel Xeon).", "LDA forces on displaced atoms in VASP, 4 runs (34 atoms): 211 to 1,588 s each on 32 vCPUs (AMD EPYC, Intel Xeon).", "LDA permittivity and Born charges by perturbation theory in VASP (34 atoms): 1,358 s on 32 vCPUs (AMD EPYC).", "LDA relaxation under constant forces in VASP (34 atoms): 258 s on 32 vCPUs (Intel Xeon).", "LDA levels on a fine mesh in VASP (34 atoms): 196 s on 32 vCPUs (AMD EPYC).", "HSE06 single point in VASP, 2 runs (34 atoms): 1,348 to 1,521 s each on 32 vCPUs (AMD EPYC, Intel Xeon).", "dielectric-dependent hybrid single point in VASP (34 atoms): 1,678 s on 32 vCPUs (AMD EPYC)."]}